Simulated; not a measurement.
{"formula": "Ca2ZrIr4Ge3", "space_group": "P-4m2", "property": "relaxed structure and formation energy", "method": {"name": "r²SCAN", "program": "our DFT code", "known_error": "On alloys and other crystals with few anions or none in our tests, it missed measured formation enthalpies by 0.05 eV per atom and volumes by 1.5% on average. Its competing phases and elements may have used any of our builds. Put on one zero, their energies agreed within 0.13 meV per atom in nine of ten, but about one magnetic run in fifty ended in another state."}, "notes": ["A learned potential took the relaxation's first steps, and DFT finished it. No distortion of lower symmetry was looked for, except any that an order of spins or orbitals brings, so the crystal may be unstable against one.", "The values with spin–orbit coupling rest on a further run, with no atom moved. All the others leave it out. In our tests on six compounds, our DFT code and VASP differed by 0.01 eV per atom on average in the coupling's effect on the formation energy.", "The hull is built from a list of measured and predicted phases of these elements, in the same method. Most of those were relaxed by a learned potential and then loosely by DFT, which in a few left the potential's cell as it was.", "In our tests the cohesive energies of 22 transition metals missed by 0.4 eV per atom on average, and a compound carries its elements' errors in proportion.", "The states at the Fermi level are averaged over about 0.1 eV.", "A label such as Ir1 counts that element's sites, in the structure's order.", "Our list of phases has no other structure of this formula, so none was compared."], "values": {"formation_energy_eV_per_atom": -0.775, "energy_above_hull_meV_per_atom": 25, "cohesive_energy_eV_per_atom": 5.77, "band_gap_eV": 0.0, "states_at_fermi_level_per_eV_per_atom": 0.46, "unenhanced_sommerfeld_coefficient_mJ_per_K2_per_mol_of_atoms": 1.09, "density_g_per_cm3": 10.25, "volume_Å3_per_atom": 18.76, "magnetic_order": "none", "formation_energy_with_spin_orbit_eV_per_atom": -0.757, "band_gap_with_spin_orbit_eV": 0.0, "states_at_fermi_level_with_spin_orbit_per_eV_per_atom": 0.47, "dimensions_of_bonding": 3, "is_polar": false, "nearest_neighbours_Å": {"Ir–Ge": 2.47, "Zr–Ir": 2.62, "Ca–Ge": 3.16}, "neighbours": {"Ca": "6 Ge (4 at 3.16 and 2 at 3.59 Å), 8 Ir (4 at 3.23 and 4 at 3.26 Å) and 2 Zr at 3.59 Å [1 more Ge at 3.85 Å]", "Zr": "4 Ir at 2.62 Å, 4 Ge at 2.94 Å and 4 Ca at 3.59 Å [distorted cuboctahedron]", "Ir1 and Ir2": "4 Ge at 2.47 Å, 4 Ir at 2.94 Å and 4 Ca at 3.26 Å", "Ir3": "3 Ge (1 at 2.49 and 2 at 2.62 Å), 2 Zr at 2.62 Å and 4 Ca at 3.23 Å", "Ge1": "4 Ir at 2.62 Å, 4 Zr at 2.94 Å and 4 Ca at 3.59 Å [distorted cuboctahedron]", "Ge2": "5 Ir (4 at 2.47 and 1 at 2.49 Å) and 4 Ca at 3.16 Å"}, "shortest_distances_of_other_pairs_Å": {"Ge–Ge": 3.98}, "lowest_mixture_of_other_formulas": [{"formula": "Ca3Ir4Ge4", "space_group": "I-43m", "share_of_atoms": 0.55, "formation_energy_eV_per_atom": -0.747, "structure_is_from": "the Materials Project"}, {"formula": "ZrIrGe", "space_group": "Pnma", "share_of_atoms": 0.2, "formation_energy_eV_per_atom": -0.968, "structure_is_from": "the Materials Project"}, {"formula": "ZrIr3", "space_group": "Pm-3m", "share_of_atoms": 0.133, "formation_energy_eV_per_atom": -0.802, "structure_is_from": "the Materials Project"}, {"formula": "Ca3Ir2Ge2", "space_group": "Pbcm", "share_of_atoms": 0.117, "formation_energy_eV_per_atom": -0.767, "structure_is_from": "Alexandria"}], "energy_above_that_mixture_meV_per_atom": 25}, "structure": {"cell": {"a": 4.155, "c": 10.865}, "sites": [["Ca", "2g", 0, 0.5, 0.2692], ["Zr", "1a", 0, 0, 0], ["Ir", "1c", 0.5, 0.5, 0.5], ["Ir", "1d", 0, 0, 0.5], ["Ir", "2g", 0, 0.5, 0.8534], ["Ge", "1b", 0.5, 0.5, 0], ["Ge", "2g", 0, 0.5, 0.6238]], "relaxed_in": "r²SCAN", "before_relaxation": {"source": "a calculated one from the Alexandria database", "space_group": "P-4m2", "cell": {"a": 4.184, "c": 10.975}, "sites": [["Ca", "2g", 0, 0.5, 0.268], ["Zr", "1a", 0, 0, 0], ["Ir", "1c", 0.5, 0.5, 0.5], ["Ir", "1d", 0, 0, 0.5], ["Ir", "2g", 0, 0.5, 0.8523], ["Ge", "1b", 0.5, 0.5, 0], ["Ge", "2g", 0, 0.5, 0.6244]]}}, "notes_on_the_results": {"notes": ["The formation energy is relative to fcc Ca, ω-Zr (lower in r²SCAN than its usual form), fcc Ir and diamond Ge.", "No lower state came from starting with parallel or opposed spins."]}, "run_times": {"relaxation_and_ground_state": ["The learned potential PET-MAD, first guess at the structure, which DFT may not use (10 atoms): 15 s on 4 vCPUs (AMD EPYC).", "Our DFT code, r²SCAN single point, 8 runs (10 atoms): from 13 s (196 k-points, light settings) to 36 s (196 k-points, spin-polarised, light settings) on 4 vCPUs (AMD EPYC), summing to 3.1 min.", "Our DFT code, r²SCAN single point, 4 runs (20 atoms, spin-polarised, light settings): from 21 s (98 k-points) to 40 s (108 k-points) on 16 vCPUs (AMD EPYC), summing to 1.9 min.", "Our DFT code, r²SCAN relaxation (10 atoms, 196 k-points, 5 steps): 24 s on 4 vCPUs (AMD EPYC).", "Our DFT code, r²SCAN single point with band energies (10 atoms, 256 k-points, bands at 115 k-points): 16 s on 16 vCPUs (AMD EPYC).", "Our DFT code, r²SCAN single point with density of states (10 atoms, 147 k-points, 1,176-point k-mesh for the density of states): 36 s on 4 vCPUs (AMD EPYC).", "Our DFT code, r²SCAN+SOC single point with density of states (10 atoms, 147 k-points, 1,176-point k-mesh for the density of states): 35 s on 16 vCPUs (AMD EPYC).", "Together these used 62 vCPU-minutes."]}}